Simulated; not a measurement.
{"formula": "Na4SiS4", "space_group": "P-42_1c", "property": "spin–orbit splittings at the band edges", "method": {"name": "r²SCAN with spin–orbit coupling", "program": "dft", "known_error": "In our tests on 11 semiconductors with no atom heavier than tellurium, r²SCAN's split-off energies were typically 5% under the measured ones (in Carrier and Wei, arXiv:cond-mat/0403409), while its gaps are usually too narrow, and its spin splittings have had only one test against measurement (Sakano et al., arXiv:1205.3005)."}, "notes": ["The bands, and so the gap, were made self-consistent with spin–orbit coupling, with no atom moved.", "The remaining notes are on the crystal's structure and ground state.", "The gap in r²SCAN is typically 20 to 30% too narrow, by our tests."], "caution": "The crystal's structure or ground state is in some doubt; see the notes after the results.", "structure": {"cell": {"a": 7.64, "c": 6.801}, "sites": [["Na", "8e", 0.0911, 0.2998, 0.4703], ["Si", "2a", 0, 0, 0], ["S", "8e", 0.0839, 0.7829, 0.8237]], "relaxed_in": "r²SCAN", "starting_structure": "a guess, made by putting other elements into another crystal's structure, and relaxing or resizing it with learned potentials"}, "values": {"r²SCAN_gap_without_the_coupling_eV": 3.45, "r²SCAN_gap_with_the_coupling_eV": 3.44, "valence_top_at": "Γ", "conduction_bottom_at": "Γ", "valence_spin_splitting_meV": 0, "valence_spin_splitting_coefficient_α_eV_Å": "under 0.05", "conduction_spin_splitting_meV": 0, "conduction_spin_splitting_coefficient_α_eV_Å": "under 0.05"}, "ground_state": {"method": "r²SCAN", "program": "dft", "energy_above_hull_meV_per_atom": 9, "magnetic_order": "none"}, "notes_on_the_results": {"notes": ["Without the coupling, the valence edge at Γ has three levels within 56 meV. With it, the second pair of levels there lies 7.6 meV lower than the first, and the third 68 meV lower. The closest fit to one threefold level has a split-off energy of 20 meV. That doesn't count as a value, since unrelated levels can fit so small an energy by chance.", "Without the coupling, the conduction edge isn't a threefold level that lies clear of the other bands, so it gets no split-off energy.", "Spins at the valence edge: the band's two branches lie within 1 meV of each other. Near Γ they have no splitting that is linear in k, or one with a coefficient under 0.05 eV Å.", "Spins at the conduction edge: the band's two branches lie within 1 meV of each other. Near Γ they have no splitting that is linear in k, or one with a coefficient under 0.05 eV Å.", "The remaining notes are on the crystal's structure and ground state.", "The crystal lies 9 meV per atom above another structure of this formula, one built by analogy with a form of Na₄SiSe₄, in space group Pnma."]}, "run_times": {"this_property": ["r²SCAN+SOC single point with band energies (18 atoms, 36 k-points, with a search for the band edges over many further k-points): 58 s on 16 vCPUs (Intel Xeon)."]}}